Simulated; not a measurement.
{"formula": "Ba2Ta15O32", "space_group": "R-3", "property": "vacancy", "of": {"defect": "O vacancy", "site": ["O", "6c", 0, 0, 0.2377], "charge": 0}, "method": {"name": "r²SCAN supercell, relaxed in a fixed cell", "program": "dft", "known_error": "In 25 pure metals the vacancy's energy was 0.3 eV from the measured one on average and up to 1.1 eV off, and O's in twelve oxides 0.8 eV and up to 1.9; no alloy or metallic compound was checked, and of magnetic compounds only two oxides, whose O vacancies were 0.3 and 0.9 eV too high."}, "notes": ["It is in a supercell of 147 atoms that repeats every 12.7 Å.", "In the compound the chemical potential of O is at most its element's, and wherever it is lower, the vacancy costs less by as much.", "An element's sites are numbered in the order in which the structure lists them.", "The values leave out spin–orbit coupling."], "structure": {"cell": {"a": 7.8, "c": 35.605}, "sites": [["Ba", "6c", 0, 0, 0.3603], ["Ta", "3a", 0, 0, 0], ["Ta", "6c", 0, 0, 0.1389], ["Ta", "18f", 0.0233, 0.2147, 0.5324], ["Ta", "18f", 0.0696, 0.4741, 0.401], ["O", "6c", 0, 0, 0.2377], ["O", "18f", 0.0104, 0.2146, 0.0317], ["O", "18f", 0.0297, 0.2352, 0.4314], ["O", "18f", 0.0589, 0.2337, 0.293], ["O", "18f", 0.06, 0.2364, 0.8958], ["O", "18f", 0.0724, 0.2381, 0.1668]], "relaxed_in": "r²SCAN", "starting_structure": "a measured one from the Crystallography Open Database"}, "values": {"formation_energy_with_its_atom_put_in_its_element_eV": 6.0, "the_same_with_no_atom_moved_eV": 6.09, "element_as": "O₂ molecules", "change_of_net_moment_muB": 0.0}, "ground_state": {"method": "r²SCAN", "program": "dft", "energy_above_hull_meV_per_atom": 0, "magnetic_order": "none"}, "notes_on_the_results": {"notes": ["Of the sites that DFT relaxed, the cheapest is O1.", "Relaxing moves the nearest atoms: 3 Ta by 0.03 Å inwards.", "A learned potential (PET-OMat) gave DFT its first guesses, and found no other low minimum by pushing the atoms around this vacancy. Also relaxed: O5, 0.21 eV higher (its largest move is Ta's 0.53 Å and its shortest new contact is Ta–Ta at 2.98 Å); O6, 0.23 eV higher (its largest move is O's 0.16 Å); O2, 0.33 eV higher (its largest move is Ta's 0.47 Å and its shortest new contact is Ta–Ta at 2.84 Å); O4, 0.36 eV higher; O3 from its first guess, 0.41 eV higher; O3 from a pushed guess, 0.51 eV higher. That comparison is only on the relaxation's coarser k-points.", "The remaining notes are on the crystal's structure and ground state.", "The ground state's Fermi level lies less than 0.1 eV above a gap of about 1.4 eV, with 1 electron between them for every 49 atoms."]}, "run_times": {"this_property": ["Choice of a supercell: 1 s on 16 vCPUs (Intel Xeon).", "The learned potential PET-OMat, relaxations of a supercell with a vacancy (146 atoms, 6 defect positions): 3.9 min on 16 vCPUs (Intel Xeon).", "r²SCAN relaxation in a fixed cell, 18 runs (8 k-points): from 2.2 min (147 atoms, 5 steps) to 21 min (146 atoms, spin-polarised, 23 steps) on 16 vCPUs (AMD EPYC), summing to 2.0 h.", "r²SCAN single point, 38 runs: from 19 s (49 atoms, 24 k-points) to 6.2 min (146 atoms, 8 k-points, spin-polarised) on 16 vCPUs, summing to 2.3 h.", "r²SCAN single point (146 atoms, 100 k-points): 11 min on 32 vCPUs (AMD EPYC).", "Together these used 76 vCPU-hours.", "Its runs, timed or not, include those on the perfect crystal, but not any shared ones behind its element's energy."]}}